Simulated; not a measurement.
{"title": "On bare rutile SnO₂(110), one Sn atom takes 4 OCH₃", "sort": "removal by an acid", "process": "A model of a step in thermal atomic layer etching. Materials and reagents are varied systematically, so this pair needn't be a known or workable etch.", "surface": "bare rutile SnO₂(110). The reacting atom is one of the top Sn atoms, chosen for its low coordination. It starts with 5 O as neighbours.", "notation": "Each energy is that of its equation's right side less the left, so it's negative where energy is released. What isn't in square brackets is a gas.", "series": [{"series": "On oxides, a metal atom takes 4 OCH₃", "what_changes": "the surface", "here": "bare rutile SnO₂(110)"}, {"series": "On the (110) face of a rutile dioxide, a metal atom takes 4 OCH₃", "what_changes": "the compound", "here": "SnO₂"}, {"series": "On bare rutile SnO₂(110), one Sn atom takes 4 of an anionic ligand", "what_changes": "the ligand", "here": "OCH₃"}, {"series": "On bare rutile SnO₂(110), one Sn atom takes one OCH₃ after another", "what_changes": "their number", "here": 4}, {"series": "On oxides, a metal atom takes as many OCH₃ as its valence", "what_changes": "the surface", "here": "bare rutile SnO₂(110)"}], "method": {"slab": "The slab was cut from the bulk crystal, with 4 trilayers, of which the lowest 2 are held. Its back is bare and relaxed. For this record DFT relaxed all but the 72 held atoms of the slab's 144 (Sn₄₈O₉₆), in a periodic cell of 11.71 by 11.71 Å at 70° (1.29 nm²) that is 32.5 Å high.", "dft": "Plane-wave PAW DFT in our DFT code, with a cutoff of 570 eV (around which the plane waves fade out), the Γ point alone, Gaussian smearing of 0.02 eV and a dipole correction. Each gas is one molecule in a box, at the same cutoff. Structures were converged on r²SCAN+rVV10's own forces, to 0.03 eV/Å unless a doubt says otherwise, by our optimiser, in which a learned potential only chooses the next point. Each energy is then a single point with a search for lower electronic states, magnetic ones included. The values in HSE06-D3(BJ), rev-vdW-DF2, RPBE and ωB97M-V are such single points on r²SCAN+rVV10's structures, and not those methods' own minima or saddles. RPBE has no dispersion term, so can put a state that dispersion binds, as it does a large adsorbed molecule, far too high.", "search": "Each changed surface was searched with the potential PET-MAD-S 1.6, learned from r²SCAN without spin, with D3(BJ) added, in 528 to 672 relaxations from random starts, short hot dynamics, ligands placed anew, hops of anions and hops of protons. Only forms in which every ligand is whole and bonded to the reacting atom, and no other metal atom has moved by over 1.6 Å, were counted. Those counts include a deeper search, from new starts and with more moves of anions, for the surface with 3 OCH₃ on its Sn atom and 3 H on its O atoms, the surface with 4 OCH₃ on its Sn atom and 4 H on its O atoms and the surface without its Sn atom and with 4 H in its place. More starts were then made from these states' forms and their relatives' (with other ligands, or more or fewer, on this slab or a like one), and most were first relaxed and ranked with a second learned potential. Such a start led DFT to the given form of [the surface with 3 OCH₃ on its Sn atom and 3 H on its O atoms] and [the surface with 4 OCH₃ on its Sn atom and 4 H on its O atoms]. This record's counts and times leave out that ranking, and the starts that weren't kept. Molecules' shapes and spins were searched with the learned potential OrbMol-v2. DFT relaxed the lowest one or few of each, and its own lowest is given. A lower form may exist.", "crystal": "The bulk crystal is SnO₂ in the space group P4_2/mnm, relaxed in r²SCAN+rVV10, with a 4×4×6 mesh of k-points."}, "known_errors": ["This sort missed our check against whether acetylacetone etches oxide powders continuously, a little or not at all, which tests only an order. Over 9 cases, the energy of an atom's whole removal from one flat face in r²SCAN+rVV10 put 7 of 20 like pairs (35%) in the measured order, where the mark was 75% and chance gives 50%. So these energies alone don't tell which oxides an acid etches. No other acid was tested. Split afterwards, 4 of 6 pairs of one valence were right, but only 3 of the other 14. The likely reason is that these energies lack the entropy of the gas that is used up, and so favour a metal that takes more ligands.", "A search with twice the effort and another seed led DFT to a form of one of the changed surfaces over 0.1 eV lower in 11 of 46 repeated cases (by up to 1.33 eV). Those repeats were made without any deeper search. On halides, slabs with 1.5 to 2.1 times the atoms changed 12 cases' energies by 0.076 eV on average (2.1% of their mean size), and by at most 0.22. VASP, on the same structures and where it found the same total moments, changed 26 cases' energies by 0.035 eV on average (1.3% of their mean size), and by at most 0.18. A finer k-mesh changed 24 cases' energies by 0.007 eV on average (0.2% of their mean size), and by at most 0.08.", "With two or more ligands on the atom, one search alone can miss a far lower form. ", "Molecules and crystals passed our check of the changes between like cases, against measured or tabulated enthalpies, which include the vibrations that these energies lack. r²SCAN+rVV10's mean errors, with their shares of the enthalpies' mean size, were 0.17 eV (5%) for 19 sublimations of halides, 0.10 eV (9%) for 13 gaseous dimers and adducts, 0.31 eV (33%) for 9 gas reactions that each exchange two to four F for Cl (half of it from InF₃ alone) and 0.33 eV (35%) for 4 reactions that form gaseous acetylacetonates. In the first two groups its values mostly lie above the enthalpies. On r²SCAN+rVV10's structures the four shares were 4, 8, 50 and 52% in HSE06-D3(BJ); 11, 10, 39 and 46% in rev-vdW-DF2; 43, 42, 41 and 53% in RPBE; 4, 5, 35 and 24% in ωB97M-V.", "Energies are electronic ones, extrapolated to no smearing, with no zero-point, thermal or entropy terms and no spin–orbit coupling. They hold for this slab and coverage, and the slab's size wasn't varied for this case.", "These are differences between minima. No barrier was calculated, nor any decomposition of the ligands, and each gas is the one written molecule, though some would condense or form larger ones."], "doubts": ["Binding on this face changes with the number of layers. On the bare slab, split water is bound about 0.1 eV (6%) more weakly than with five or six."], "values": [{"quantity": "energy to take up the last ligand from its acid", "definition": "[the surface with 3 OCH₃ on its Sn atom and 3 H on its O atoms] + CH₃OH → [the surface with 4 OCH₃ on its Sn atom and 4 H on its O atoms]", "eV": {"r²SCAN+rVV10": -0.52, "HSE06-D3(BJ)": -0.42, "rev-vdW-DF2": -0.33, "RPBE": 0.55, "ωB97M-V": -0.5}, "agreement": "The 4 methods with dispersion agree on the sign, and span 0.19 eV, or 37% of r²SCAN+rVV10's value. RPBE, without dispersion, has the opposite sign to r²SCAN+rVV10."}, {"quantity": "energy for the atom to leave with its ligands", "definition": "[the surface with 4 OCH₃ on its Sn atom and 4 H on its O atoms] → [the surface without its Sn atom and with 4 H in its place] + Sn(OCH₃)₄", "eV": {"r²SCAN+rVV10": 4.12, "HSE06-D3(BJ)": 3.97, "rev-vdW-DF2": 3.26, "RPBE": 0.76, "ωB97M-V": 4.23}, "agreement": "The 4 methods with dispersion agree on the sign, and span 0.97 eV, or 24% of r²SCAN+rVV10's value. RPBE, without dispersion, has the same sign as r²SCAN+rVV10."}, {"quantity": "energy of the whole removal from this site", "definition": "[the starting surface] + 4 CH₃OH → [the surface without its Sn atom and with 4 H in its place] + Sn(OCH₃)₄", "eV": {"r²SCAN+rVV10": -0.37, "HSE06-D3(BJ)": -0.11, "rev-vdW-DF2": -0.33, "RPBE": -0.13, "ωB97M-V": -0.36}, "agreement": "The 4 methods with dispersion agree on the sign, and span 0.26 eV, or 70% of r²SCAN+rVV10's value. RPBE, without dispersion, has the same sign as r²SCAN+rVV10."}, {"quantity": "energy of the whole removal from the bulk crystal", "definition": "[one Sn atom's share of the bulk crystal] + 4 CH₃OH → Sn(OCH₃)₄ + 2 H₂O", "eV": {"r²SCAN+rVV10": 2.14, "HSE06-D3(BJ)": 2.16, "rev-vdW-DF2": 1.7, "RPBE": 1.04, "ωB97M-V": 2.17}, "agreement": "The 4 methods with dispersion agree on the sign, and span 0.47 eV, or 22% of r²SCAN+rVV10's value. RPBE, without dispersion, has the same sign as r²SCAN+rVV10."}], "notes": ["In the search for the surface with 3 OCH₃ on its Sn atom and 3 H on its O atoms, the learned potential met a form 0.98 eV below the given one, in which a ligand was no longer bonded to the reacting atom, and which DFT didn't calculate. That form was passed over, so the state may be metastable.", "With 3 OCH₃, the Sn atom has moved 5.7 Å from its site, and is already partly removed.", "In the search for the surface with 4 OCH₃ on its Sn atom and 4 H on its O atoms, the learned potential met a form 2.45 eV below the given one, in which a ligand broke up or bonded to another atom than a metal's, and which DFT didn't calculate. That form was passed over, so the state may be metastable.", "With 4 OCH₃, 1 of the surface's own O has changed site. That state's energy includes this, on which the methods can differ much.", "With 4 OCH₃, the Sn atom has moved 5.7 Å from its site, and is already partly removed."], "states": {"about": "All of these are r²SCAN+rVV10's, unless a key names another method. An atom's number is its place in the cell, and a bonded neighbour is any atom within about 1.3 times the sum of the covalent radii. A slab's gap and edges are those of the whole thin slab at its k-points, surface states and underside included, so they aren't the material's own. Where a molecule has no bound empty level, its LUMO is a state of its box. The dipole is the whole cell's, and is positive where its positive end is on top. Numbers differ from state to state. Positions are those of the reacting atom, its ligands and their bonded neighbours, or of the atoms around a vacancy, with the vacuum along +z.", "each": [{"state": "the starting surface", "formula": "Sn₄₈O₉₆", "bonded_neighbours_Å": {"Sn116": "O104 1.98, O127 2.05, O128 2.05, O134 2.05, O133 2.05"}, "bonds_that_tie_it_to_the_surface_Å": {"Sn116": [1.98, 2.05, 2.05, 2.05, 2.05]}, "bader_charges_e": {"Sn116": 2.53}, "gap_eV": {"r²SCAN+rVV10": 1.44, "HSE06-D3(BJ)": 2.43}, "band_edges_from_the_vacuum_eV": {"r²SCAN+rVV10": {"highest_filled": -7.84, "lowest_empty": -6.4}, "HSE06-D3(BJ)": {"highest_filled": -8.65, "lowest_empty": -6.22}}, "dipole_e_Å": -0.02}, {"state": "the surface with 3 OCH₃ on its Sn atom and 3 H on its O atoms", "formula": "Sn₄₈C₃H₁₂O₉₉", "other_starts_relaxed_by_dft_lie_higher_by_eV": [0.98], "bonded_neighbours_Å": {"Sn116": "O153 1.94, O158 2.08, O148 2.09, O141 2.11, O140 2.13, O131 2.17", "H145": "O143 0.97", "H146": "O133 0.97", "H147": "O104 0.98"}, "bonds_that_tie_it_to_the_surface_Å": {"Sn116": [2.11, 2.13, 2.17]}, "ligands'_bonds_to_metal_atoms_Å": ["OCH₃: O148–Sn116 2.09, O148–Sn119 2.12", "OCH₃: O153–Sn116 1.94", "OCH₃: O158–Sn116 2.08, O158–Sn120 2.10"], "rise_from_its_starting_place_Å": 2.33, "bader_charges_e": {"Sn116": 2.55, "O148": -1.22, "O153": -1.15, "O158": -1.23, "sum over the ligands": -1.83}, "gap_eV": {"r²SCAN+rVV10": 1.39, "HSE06-D3(BJ)": 2.4}, "dipole_e_Å": 0.81}, {"state": "the surface with 4 OCH₃ on its Sn atom and 4 H on its O atoms", "formula": "Sn₄₈C₄H₁₆O₁₀₀", "other_starts_relaxed_by_dft_lie_higher_by_eV": [0.53, 0.6, 0.78, 0.95], "bonded_neighbours_Å": {"Sn116": "O159 1.95, O154 2.03, O164 2.04, O141 2.09, O132 2.12, O149 2.35", "H145": "O134 0.98", "H146": "O127 0.99", "H147": "O139 0.99", "H148": "O142 0.96"}, "bonds_that_tie_it_to_the_surface_Å": {"Sn116": [2.09, 2.12]}, "ligands'_bonds_to_metal_atoms_Å": ["OCH₃: O149–Sn116 2.35, O149–Sn123 2.24, O149–Sn124 2.33", "OCH₃: O154–Sn116 2.03, O154–Sn120 2.12", "OCH₃: O159–Sn116 1.95", "OCH₃: O164–Sn115 2.17, O164–Sn116 2.04"], "rise_from_its_starting_place_Å": 2.35, "bader_charges_e": {"Sn116": 2.54, "O149": -1.23, "O154": -1.23, "O159": -1.16, "O164": -1.21, "sum over the ligands": -2.48}, "gap_eV": {"r²SCAN+rVV10": 1.52, "HSE06-D3(BJ)": 2.52}, "band_edges_from_the_vacuum_eV": {"r²SCAN+rVV10": {"highest_filled": -6.19, "lowest_empty": -4.67}, "HSE06-D3(BJ)": {"highest_filled": -6.98, "lowest_empty": -4.46}}, "dipole_e_Å": 1.17}, {"state": "CH₃OH", "formula": "CH₄O", "bonded_neighbours_Å": {"H1": "O2 0.96"}, "bader_charges_e": {"H1": 0.56, "O2": -1.11}}, {"state": "the surface without its Sn atom and with 4 H in its place", "formula": "Sn₄₇H₄O₉₆", "other_starts_relaxed_by_dft_lie_higher_by_eV": [0.1, 0.11, 0.22], "bonded_neighbours_Å": {"H144": "O143 0.96", "H145": "O104 0.98", "H146": "O126 0.97", "H147": "O139 0.97", "O104": "H145 0.98, Sn86 2.09, Sn85 2.10", "O133": "Sn116 1.96, Sn121 1.98", "O132": "Sn115 1.95, Sn120 2.00", "O126": "H146 0.97, Sn115 2.05, Sn123 2.11", "O127": "Sn116 1.94, Sn124 1.98"}, "gap_eV": {"r²SCAN+rVV10": 1.37, "HSE06-D3(BJ)": 2.39}, "dipole_e_Å": 0.41}, {"state": "Sn(OCH₃)₄", "formula": "SnC₄H₁₂O₄", "bonded_neighbours_Å": {"Sn1": "O2 1.95, O12 1.95, O7 1.95, O17 1.95"}, "bader_charges_e": {"Sn1": 2.44, "O2": -1.17, "O7": -1.17, "O12": -1.17, "O17": -1.17}, "homo_lumo_gap_eV": {"r²SCAN+rVV10": 4.48, "HSE06-D3(BJ)": 5.7}}, {"state": "H₂O", "formula": "H₂O", "bonded_neighbours_Å": {"H1": "O2 0.96"}, "bader_charges_e": {"H1": 0.57, "O2": -1.14}}]}, "run_times": ["r²SCAN+rVV10 relaxation in our DFT code, with the learned potential PET-MAD choosing the steps, 20 runs (144 to 168 atoms): 51 to 304 s each on 16 vCPUs (AMD EPYC, AMD EPYC 9755, AMD EPYC 9R45, Intel Xeon, Intel Xeon 6975P-C).", "r²SCAN+rVV10 single point in our DFT code, with a search for lower electronic states, 20 runs (144 to 168 atoms): 75 to 341 s each on 16 vCPUs (AMD EPYC, AMD EPYC 9755, Intel Xeon, Intel Xeon 6975P-C, Intel Xeon Platinum 8259CL).", "search for low forms with the learned potential PET-MAD and D3(BJ), 11 runs (147 to 168 atoms): 1,113 to 6,167 s each on 16 vCPUs (AMD EPYC, Intel Xeon).", "search for low forms with the learned potential PET-MAD and D3(BJ) (144 atoms): 1,638 s on 32 vCPUs (Intel Xeon).", "rev-vdW-DF2 single point in our DFT code, with a search for lower electronic states, 5 runs (144 to 168 atoms): 55 to 243 s each on 16 vCPUs (AMD EPYC, AMD EPYC 9755, Intel Xeon Platinum 8488C).", "RPBE single point in our DFT code, with a search for lower electronic states, 5 runs (144 to 168 atoms): 52 to 124 s each on 16 vCPUs (AMD EPYC, AMD EPYC 9755, Intel Xeon).", "HSE06-D3(BJ) single point in our DFT code, with a search for lower electronic states, 2 runs (144 to 147 atoms): 14 to 17 s each on one H200.", "ωB97M-V single point in our DFT code, with a search for lower electronic states (144 atoms): 31 s on one H200.", "HSE06-D3(BJ) single point in our DFT code, with a search for lower electronic states, 2 runs (162 to 168 atoms): 20 to 28 s each on one H100.", "ωB97M-V single point in our DFT code, with a search for lower electronic states, 2 runs (162 to 168 atoms): 49 to 54 s each on one H100.", "search for a molecule's low forms with the learned potential OrbMol-v2, 3 runs (3 to 21 atoms): 8 to 71 s each on 8 vCPUs (AMD EPYC, Intel Xeon).", "r²SCAN+rVV10 relaxation of a molecule in our DFT code, with the learned potential OrbMol-v2 choosing the steps, 3 runs (3 to 21 atoms): 14 to 90 s each on 16 vCPUs (AMD EPYC, Intel Xeon).", "r²SCAN+rVV10 single point of a molecule in our DFT code, with a search for lower electronic states, 2 runs (3 to 6 atoms): 32 to 38 s each on 8 vCPUs (AMD EPYC).", "rev-vdW-DF2 single point of a molecule in our DFT code, with a search for lower electronic states, 2 runs (3 to 6 atoms): 18 to 20 s each on 8 vCPUs (AMD EPYC).", "RPBE single point of a molecule in our DFT code, with a search for lower electronic states, 2 runs (3 to 6 atoms): 11 to 15 s each on 8 vCPUs (AMD EPYC).", "HSE06-D3(BJ) single point of a molecule in our DFT code, with a search for lower electronic states, 2 runs (3 to 6 atoms): 20 to 24 s each on 8 vCPUs (AMD EPYC).", "ωB97M-V single point of a molecule in our DFT code, with a search for lower electronic states, 2 runs (3 to 6 atoms): 66 to 80 s each on 8 vCPUs (AMD EPYC).", "r²SCAN+rVV10 single point of a molecule in our DFT code, with a search for lower electronic states (21 atoms): 59 s on 16 vCPUs (Intel Xeon).", "rev-vdW-DF2 single point of a molecule in our DFT code, with a search for lower electronic states (21 atoms): 33 s on 16 vCPUs (AMD EPYC).", "RPBE single point of a molecule in our DFT code, with a search for lower electronic states (21 atoms): 26 s on 16 vCPUs (Intel Xeon).", "HSE06-D3(BJ) single point of a molecule in our DFT code, with a search for lower electronic states (21 atoms): 131 s on 16 vCPUs (AMD EPYC).", "ωB97M-V single point of a molecule in our DFT code, with a search for lower electronic states (21 atoms): 446 s on 16 vCPUs (Intel Xeon).", "HSE06-D3(BJ) single point in our DFT code, with a search for lower electronic states (147 atoms): 492 s on 16 vCPUs (AMD EPYC).", "ωB97M-V single point in our DFT code, with a search for lower electronic states (147 atoms): 3,228 s on 16 vCPUs (AMD EPYC 9755).", "r²SCAN+rVV10 single point of the bulk crystal in our DFT code, with a search for lower electronic states (6 atoms): 5 s on 16 vCPUs (Intel Xeon).", "rev-vdW-DF2 single point of the bulk crystal in our DFT code, with a search for lower electronic states (6 atoms): 6 s on 16 vCPUs (AMD EPYC).", "RPBE single point of the bulk crystal in our DFT code, with a search for lower electronic states (6 atoms): 6 s on 16 vCPUs (AMD EPYC).", "HSE06-D3(BJ) single point of the bulk crystal in our DFT code, with a search for lower electronic states (6 atoms): 55 s on 16 vCPUs (Intel Xeon).", "ωB97M-V single point of the bulk crystal in our DFT code, with a search for lower electronic states (6 atoms): 87 s on 16 vCPUs (AMD EPYC)."]}